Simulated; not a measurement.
{"property": "capture of carriers at a defect's level", "host": "cuprite Cu₂O", "formula": "Cu2O", "space_group": "Pn-3m", "defect": "an interstitial H", "symbol": "H_i", "level": "(+1/0)", "method": "Every value is calculated by DFT, and not measured, in our plane-wave PAW DFT code. Each is under its method's name: the screened hybrid HSE06; DD-r²SCAN, which is r²SCAN with a share of 1/ε∞ = 0.156 of unscreened exact exchange; the middle-range hybrid HISS; or plain r²SCAN, whose gap is too narrow. The cell has 120 sites, on r²SCAN's lattice, with one mean-value k-point and smooth cutoffs centred on 510 eV (HSE06 and HISS) and 540 eV (DD-r²SCAN and r²SCAN). Each charge's start came from a search of many sites, shapes and spins in r²SCAN and HSE06, on an earlier build. HSE06 relaxed those starts. To find two states that a downhill path joins, one charge's structure is then given the other charge and relaxed. Each method relaxed both states at those spins, and followed each along the line through the minima, with closed shells kept unpolarised. Lower electronic states were searched for at both minima's structures, and not at the other points. The points take a looser SCF tolerance than the default, which moved a test's energy by under 0.2 meV. Where the carrier leaves its orbital on the defect, the difference of the two curves is extended as a straight line. Levels have Kumagai and Oba's correction (Phys. Rev. B 89, 195205), and count from that method's own band edges. The ions beyond the cell are added, as a second vibration that a point charge displaces, to the relaxation energies, Huang–Rhys factors, light, barriers and cross-sections. Cross-sections follow Alkauskas, Yan and Van de Walle (Phys. Rev. B 90, 075202), on each method's anharmonic curves. All take HSE06's electron–phonon coupling with the bands within 26 meV of the edge, uncorrected for the cell's charge, and a point charge's Sommerfeld factor at HSE06's harmonic mean mass. That analysis is by our own code. There is no spin–orbit coupling, dispersion term, vibrational entropy or narrowing of the gap by vibrations.", "lab_check": {"result": "This kind missed most of the marks that were set before it was compared with measurements. Only its levels passed. The figures are HSE06's, mostly for Si, Ge and GaN, and no gate oxide or silicon nitride was checked.", "levels": "Passed in HSE06 and DD-r²SCAN, and missed in the other two. 55 of 57 were found, and missed by 0.13 eV on average (10% of the gap), and by up to 0.67. DD-r²SCAN's missed by 0.13, HISS's by 0.18 and r²SCAN's by 0.28. Differences within a host missed by 0.14 eV, which is 90% of their mean size, though those over 0.2 eV had the right sign in 93% of pairs. The only three in oxides (Ga₂O₃ and ZnO) were all about 0.4 eV too shallow (34 to 71% of their depth). HSE06's gaps of GaN and AlN are 8% too narrow, and the other hybrids' 5 to 16% too wide. Oxides' gaps may be further off.", "relaxation_energies": "Missed. 20 were too large by 0.17 eV on average (53% of the measured mean), as an offset and not a factor, and the other hybrids' were larger still. In GaN about 0.07 eV of that comes from how the measured ones are defined. Changes within a host were good to 28%, and those over 0.1 eV had the right sign in 96% of pairs. Ten phonon energies were 37% too low, largely as they leave out the ions beyond the cell.", "light": "Missed. All 16 energies were too low, by 0.45 eV on average (17%; DD-r²SCAN's missed by 12% and HISS's by 11%) and by up to 1.3 in ZnO, though changes over 0.2 eV within a host all had the right sign. Ten widths in GaN were within 11% on average, but their order was unreliable.", "cross_sections": "Missed badly. 30 of 44 got a value. The 16 that release under three times their relaxation energy were off by a median factor of 10, and by up to 10⁵. The other 14 were off by a median factor of about 6,000, and by up to 10¹⁰ or more, nearly all too low, as were all 7 at attractive centres.", "barriers": "Missed. The cross-sections' own had a value for only 11, which missed by 0.02 eV on average, or as much as their size. Of the 16 classical barriers on the curves, 8 were under 0.1 eV, and the rest were 0.12 to 2.3 eV. So a high barrier or a small cross-section here doesn't show that the real capture is slow."}, "known_error": "A random sample, of 69 levels of 25 defects, was repeated in HSE06 in a cell about twice as large, at one k-point. In gaps over 2 eV the levels moved by 0.3% of the gap on average, the relaxation energies by 1.5% of their mean and the barriers by 5% of theirs. In narrower gaps those were 1.3%, 7% and 27%, the last mostly in a few cases. Cross-sections typically moved under twofold, but at worst by over 10⁵ (in Ge). By the later, fuller set of those repeats, about one in nine distances between the minima, and one in seven Huang–Rhys factors, moved by 10% or more. Searching 26 crossings in all coordinates changed their barriers by about 20% of their mean, and lowered 5 by over 0.1 eV. In a small cell, VASP's HSE06 repeated 172 sums of the two relaxation energies to 0.3% of their mean in the wider gaps, and to 0.5% in the narrower. In one more it ended in another electronic state, and was 55% higher. A barrier that rests on an extended curve is rough. Searching 61 defects again, with three times the random moves, found a lower state at 7 of their 183 stable charges (4%).", "definitions": "Q is the mass-weighted distance along the straight line from the higher charge's minimum (x = 0) to the lower's (x = 1). A charge's relaxation energy is its energy at the other's structure above its own minimum. Its phonon energy is from the cell's curvature along Q about that minimum, and its Huang–Rhys factor counts the phonons in its relaxation. A barrier on the curves is the least classical energy at which the two states meet, with the carrier at its band's edge. Tunnelling or a crossing off the line can make a real activation energy far lower, and a repulsive centre's field adds to it. Marcus's is (released − λ)²/4λ, for the mean relaxation energy λ, where the two are within twofold. A capture is inverted if it releases more than the final charge's relaxation energy. Light's energies are vertical ones, between the level and that band's edge. They're given where they lie in the gap and both charges keep the carrier on the defect, and don't show that it glows. A width is at half height, for a Gaussian. It takes one vibration along the line for all those in the cell, and so is narrower than they would give wherever soft and stiff ones both take part. A cross-section is for direct capture by many phonons alone, into one final structure, and is the coefficient over √(3kT/m), with the density-of-states mass. It leaves out capture through excited or hydrogen-like states, other vibrations, Auger capture and light, so a real one can be far larger. The carrier is taken to be in its band, though many oxides trap holes by themselves. A host's atom between the sites, with an empty site beside it, has sometimes just swung aside by about 1 Å, with its bonds whole. A small v is a vacancy.", "notes_with_values_in_HSE06_unless_they_name_another_method": ["Some of these results are doubtful; see the notes after them."], "band_gap_eV": {"HSE06": 2.03, "DD-r²SCAN": 2.14, "HISS": 2.86, "r²SCAN": 0.79}, "level_above_valence_band_eV": {"HSE06": 1.23, "DD-r²SCAN": 1.22, "HISS": 1.77, "r²SCAN": 0.44}, "distance_between_the_minima_u½Å": {"HSE06": 12.96, "DD-r²SCAN": 13.22, "HISS": 12.25, "r²SCAN": 15.15}, "longest_move_of_an_atom_Å": {"HSE06": 0.97, "DD-r²SCAN": 0.99, "HISS": 0.97, "r²SCAN": 1.08}, "part_of_each_relaxation_energy_from_ions_beyond_the_cell_eV": 0.03, "states": [{"charge": 1, "net_spin_μB": 0, "structure_in_HSE06": "One Cu lies between the sites, with 2 O at 1.85 to 1.94 Å, 1 H at 2.33 Å and 5 Cu at 2.40 to 2.54 Å. One H lies between the sites, with 1 O at 0.97 Å. A 2-fold site of Cu is empty, 1.82 Å from the Cu and 0.67 Å from the H. Those two atoms are 2.33 Å apart.", "relaxation_energy_eV": {"HSE06": 0.58, "DD-r²SCAN": 0.62, "HISS": 0.7, "r²SCAN": 0.42}, "phonon_energy_meV": {"HSE06": 15, "DD-r²SCAN": 15, "HISS": 16, "r²SCAN": 15}, "Huang_Rhys_factor": {"HSE06": 37.0, "DD-r²SCAN": 39.0, "HISS": 44.0, "r²SCAN": 27.0}}, {"charge": 0, "net_spin_μB": 1, "structure_in_HSE06": "One H lies between the sites, with 1 O at 0.97 Å. Of the host's other atoms, these have drawn together: Cu–Cu from 3.00 to 2.45 Å, Cu–Cu from 3.00 to 2.50 Å and Cu–Cu from 3.00 to 2.50 Å. Of the host's other atoms, these have drawn apart: O–Cu from 1.84 to 2.78 Å.", "relaxation_is_a_rough_one_from_an_extended_curve_in": "HSE06, DD-r²SCAN, HISS and r²SCAN", "relaxation_energy_eV": {"HSE06": 0.76, "DD-r²SCAN": 0.76, "HISS": 0.93, "r²SCAN": 0.48}, "phonon_energy_meV": {"HSE06": 12, "DD-r²SCAN": 12, "HISS": 12, "r²SCAN": 12}, "Huang_Rhys_factor": {"HSE06": 62.0, "DD-r²SCAN": 60.0, "HISS": 76.0, "r²SCAN": 38.0}}], "electron_capture": {"reaction": "H_i(+1) + e⁻ → H_i(0)", "centre": "attractive", "energy_released_eV": {"HSE06": 0.8, "DD-r²SCAN": 0.93, "HISS": 1.08, "r²SCAN": 0.35}, "barrier_rests_on_an_extended_curve_in": "HSE06, DD-r²SCAN, HISS and r²SCAN", "barrier_on_the_curves_eV": {"HSE06": 0.0, "DD-r²SCAN": 0.07, "HISS": 0.04, "r²SCAN": 0.06}, "Marcus's_barrier_eV": {"HSE06": 0.01, "DD-r²SCAN": 0.02, "HISS": 0.02, "r²SCAN": 0.01}, "absorbed_light_that_frees_the_carrier_eV": {"HSE06": 1.38, "DD-r²SCAN": 1.54, "HISS": 1.79, "r²SCAN": 0.77}, "doubts_on_the_cross_section": "A value over 5.0e-14 cm² passes what s-wave scattering allows at 300 K, so it only shows that the capture is very fast.", "direct_multiphonon_cross_section_at_300_K_cm²": {"HSE06": 4.6e-12, "DD-r²SCAN": 7.6e-13, "HISS": 1.1e-12, "r²SCAN": 1.1e-12}, "its_range_among_the_hybrids_in_decades": 0.8, "in_HSE06": {"coupling_eV_per_u½Å": 0.017, "coupling_taken_at": "H_i(0)", "Sommerfeld_factor_at_300_K": 21.0, "coefficient_at_300_K_cm³_per_s": 5.9e-05, "cross_section_cm²": {"150 K": 9.6e-12, "450 K": 2.9e-12}, "its_activation_energy_near_300_K_eV": -0.03}}, "hole_capture": {"reaction": "H_i(0) + h⁺ → H_i(+1)", "centre": "neutral", "energy_released_eV": {"HSE06": 1.23, "DD-r²SCAN": 1.22, "HISS": 1.77, "r²SCAN": 0.44}, "barrier_on_the_curves_eV": {"HISS": "over 2.5", "r²SCAN": 0.0}, "Marcus's_barrier_eV": {"HSE06": 0.12, "DD-r²SCAN": 0.1, "HISS": 0.28, "r²SCAN": 0.0}, "emitted_light_eV": {"HSE06": 0.65, "DD-r²SCAN": 0.6, "HISS": 1.07}, "its_width_at_0_K_eV": {"HSE06": 0.14, "DD-r²SCAN": 0.14, "HISS": 0.15}, "direct_multiphonon_cross_section_at_300_K_cm²": {"HSE06": 1.1e-23, "DD-r²SCAN": 3.6e-23, "HISS": "under 1e-24"}, "in_HSE06": {"coupling_eV_per_u½Å": 0.0023, "coupling_taken_at": "H_i(0)", "Sommerfeld_factor_at_300_K": 1.0, "coefficient_at_300_K_cm³_per_s": 9.2e-17, "cross_section_cm²": {"150 K": 1.4e-24, "450 K": 6.6e-23}, "its_activation_energy_near_300_K_eV": 0.1}}, "agreement_between_methods": {"the_level_lies": {"in the gap's upper half": "HSE06, DD-r²SCAN, HISS and r²SCAN"}, "the_lower_barrier_on_the_curves_is": {"the electron's": "HSE06, DD-r²SCAN and HISS", "the hole's": "r²SCAN"}, "the_electron's_capture_is": {"inverted": "HSE06, DD-r²SCAN and HISS", "not inverted": "r²SCAN"}, "the_hole's_capture_is": {"inverted": "HSE06, DD-r²SCAN, HISS and r²SCAN"}, "range_of_λ_among_the_hybrids_as_percent_of_its_mean": 20}, "atoms_in_HSE06": {"orbital_that_takes_the_carrier": "By Löwdin's projections at x = 0.44 and one k-point, which can make like atoms differ, it has 20% on Cu1 (mostly s), 12% on Cu5 (mostly s), 8% on Cu2 (mostly d), 8% on Cu3 (mostly d) and 5% on O3 (mostly p), and 7% on the half of the atoms that is furthest from the defect.", "bonds_and_near_distances_that_change_most_Å_from_+1_to_0": ["O3–Cu1 1.938 → 2.973", "Cu6–Cu1 2.537 → 3.564", "Cu5–Cu1 3.186 → 2.452", "Cu2–Cu3 3.38 → 2.91", "Cu5–Cu2 2.941 → 2.568", "Cu5–Cu3 2.938 → 2.576", "Cu4–Cu1 2.444 → 2.687"], "columns": "atom | place at x = 0, in Å from the defect's middle | move to x = 1, in Å | moments at x = 0 and 1, in μB | Bader charges likewise", "nearest_atoms": ["Cu1 | 1.37 -0.03 0.02 | -0.97 -0.06 0.02 | 0.00 0.12 | 0.50 0.19", "H1 | -0.94 0.17 -0.16 | -0.62 0.20 -0.18 | 0.00 0.02 | 0.60 0.54", "O1 | -1.41 0.77 -0.76 | -0.53 0.23 -0.21 | 0.00 0.05 | -1.21 -1.19", "O2 | 0.49 -1.17 1.17 | 0.21 -0.22 0.20 | 0.00 0.01 | -1.15 -1.16", "O3 | 2.70 0.97 -0.98 | 0.31 -0.04 0.03 | 0.00 0.06 | -1.16 -1.15", "Cu2 | 1.82 -0.06 -2.34 | 0.02 -0.03 0.34 | 0.00 0.20 | 0.56 0.59", "Cu3 | 1.82 2.33 0.05 | 0.01 -0.36 0.01 | 0.00 0.19 | 0.56 0.59", "Cu4 | 1.54 -0.25 2.44 | 0.21 0.00 -0.09 | 0.00 0.00 | 0.57 0.57", "Cu5 | -0.35 1.87 -1.87 | 0.30 -0.25 0.22 | 0.00 0.11 | 0.60 0.41", "Cu6 | 3.91 -0.07 0.05 | 0.05 -0.10 0.11 | 0.00 0.01 | 0.58 0.58"]}, "curves_in_HSE06": {"columns": "x | Q in u½Å | the cell's energy in eV above its own minimum, of H_i(+1) | of H_i(0). Brackets mark a point that the curve leaves out, as one charge's electrons are changing their state there or before it, and a dash one that wasn't obtained.", "points": ["-0.53 | -6.87 | 2.634 | (3.140)", "-0.42 | -5.39 | 1.433 | (1.967)", "-0.30 | -3.84 | 0.627 | (1.181)", "-0.21 | -2.77 | 0.290 | (0.852)", "0.00 | 0.00 | 0.000 | (0.550)", "0.11 | 1.44 | 0.043 | (0.558)", "0.22 | 2.88 | 0.133 | (0.579)", "0.33 | 4.32 | 0.224 | 0.560", "0.44 | 5.76 | 0.294 | 0.487", "0.56 | 7.20 | 0.339 | 0.373", "0.67 | 8.64 | 0.370 | 0.243", "0.78 | 10.08 | 0.402 | 0.121", "0.89 | 11.52 | 0.456 | 0.033", "1.00 | 12.96 | 0.548 | 0.000", "1.23 | 15.97 | 0.926 | 0.169", "1.44 | 18.60 | 1.483 | 0.594", "1.68 | 21.71 | 2.366 | 1.358", "1.97 | 25.50 | 3.684 | 2.562"]}, "host_crystal": {"primitive_cell_Å": ["4.2470 0.0000 0.0000", "0.0000 4.2470 0.0000", "0.0000 0.0000 4.2470"], "supercell_matrix": [[-2, 1, 2], [2, -2, 1], [2, 1, 2]], "nearest_image_Å": 12.7, "means_over_directions_in_HSE06": {"optical_permittivity": 6.43, "static_permittivity": 7.32, "mean_longitudinal_optical_phonon_meV": 73}, "masses_of_one_band_and_valley_in_HSE06": {"electron": {"density_of_states": 0.86, "harmonic_mean": 0.86}, "hole": {"density_of_states": 1.9, "harmonic_mean": 0.49}}}, "notes_on_the_results": {"notes_with_values_in_HSE06_unless_they_name_another_method": ["This H_i(0) lies 0.58 eV above the lowest that was found at that charge, and so is metastable. The level between the two charges' lowest states is at 0.65 eV from the valence band's edge.", "In HSE06, DD-r²SCAN, HISS and r²SCAN an atom moves by over 0.6 Å, so one straight vibration describes the change only roughly.", "In HISS the bound on the hole's barrier holds only on this straight line. Two parabolas with the mean relaxation energy would cross at under half that height, so a bent path may be far lower."]}, "run_times": ["HSE06 relaxation and search for lower electronic states in our DFT code, 4 runs (121 atoms): 26 to 97 s each on one H100.", "HSE06 in our DFT code: both charges' relaxations, the points of both curves, and the searches for lower electronic states (121 atoms): 237 s on one H100.", "HSE06 relaxation of the perfect supercell, and band edges in the primitive cell, in our DFT code (120 atoms): 11 s on one H100.", "HSE06 electron–phonon couplings with the band edges in our DFT code (121 atoms): 165 s on one H100.", "DD-r²SCAN in our DFT code: both charges' relaxations, the points of both curves, and the searches for lower electronic states (121 atoms): 279 s on one H100.", "DD-r²SCAN relaxation of the perfect supercell, and band edges in the primitive cell, in our DFT code (120 atoms): 13 s on one H100.", "HISS in our DFT code: both charges' relaxations, the points of both curves, and the searches for lower electronic states (121 atoms): 291 s on one H100.", "HISS relaxation of the perfect supercell, and band edges in the primitive cell, in our DFT code (120 atoms): 23 s on one H100.", "r²SCAN in our DFT code: both charges' relaxations, the points of both curves, and the searches for lower electronic states (121 atoms): 1,259 s on 32 vCPUs (AMD EPYC 9755).", "r²SCAN relaxation of the perfect supercell, and band edges in the primitive cell, in our DFT code (120 atoms): 19 s on 32 vCPUs (AMD EPYC)."]}